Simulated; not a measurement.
{"reaction": "Y(EtCp)3 + HF → Y(EtCp)2F + EtCpH", "what": "Exchange of EtCp in tris(ethylcyclopentadienyl)yttrium with HF, in the gas", "ligands": {"EtCp": "ethylcyclopentadienyl"}, "about": "Each species is calculated as one uncharged molecule in vacuum, in its lowest form found, whatever its form in a real solid, liquid or vapour. Molecules are chosen to fill series, and some have never been made.", "series": ["Exchange of X in YX3 with HF, in the gas", "Exchange of EtCp in Y(EtCp)3 with a co-reactant, in the gas"], "method": {"program": "The DFT code, in Gaussian basis sets, with all electrons and scalar relativity (X2C).", "structures": "Shapes, conformers and spins were searched with the learned potential OrbMol-v2. The lowest few of each spin were then relaxed in PBE0-D3(BJ), which also gave the harmonic vibrations. That used x2c-TZVPPall on C and H, and the energies' basis on other atoms.", "energies": "Single points on those structures, each with a search for lower electronic states, in x2c-TZVPPall (quadruple zeta from K on) with added diffuse functions, and with no counterpoise correction. Open shells are unrestricted, and so is a singlet where that lowers it. Each species has the spin that is lowest in ωB97M-V, which is the main method. ωB97M(2) is a double hybrid.", "thermal_terms": "An ideal gas at 1 bar, of rigid rotors with PBE0-D3(BJ)'s unscaled harmonic vibrations. The entropy of modes under about 100 cm⁻¹ is damped by Grimme's formula. Only one conformer counts, so entropies and free energies of floppy molecules are rough. All the methods share these terms, and the spin–orbit shift.", "charges_and_bond_orders": "Intrinsic charges and spin populations come from the DFT code's own form of intrinsic atomic orbitals, and bond orders are Wiberg–Mayer indices in similar orbitals.", "spin_orbit_coupling": "Its shift is that of self-consistent two-component PBE0, in a triple-zeta basis with spin–orbit core potentials on heavy atoms. A light degenerate radical has its first-order lowering instead, and a free F, Cl or Br atom has its hydride's shift plus that lowering (an atom's from the DFT code's built-in PBE atom)."}, "check_against_measurements": "This reaction counts as unchecked, as the check had too few cases like it. On 30 measured exchange enthalpies (nearly all the mean, per ligand, of replacing all of a centre's halides, methyls or hydrides with HF or water), ωB97M-V is off by a mean of 5 kJ/mol (11%), and passes the marks that were set beforehand.", "check_of_the_search": "Of 139 random reactions that were searched again, with 2.5 times the effort and other random starts, 0 of 263 species and 2 of 32 saddles came out over 4 kJ/mol lower. The largest fall in a barrier was 41 kJ/mol (13%). The reaction enthalpies moved by a mean of 0.1 kJ/mol (0.04%). That leaves out 1 whose repeat hadn't ended.", "products_less_reactants": {"enthalpy_at_298_K_kJ_per_mol": {"ωB97M-V": -47.4, "PBE0-D3(BJ)": -47.5, "r²SCAN-D4": -59.3, "ωB97M(2)": -42.9}, "agreement": "The 4 values agree on its sign. They span 16 kJ/mol, or 35% of ωB97M-V's.", "its_parts_kJ_per_mol": {"ωB97M-V electronic energy": -45.9, "spin–orbit shift": 0.0, "PBE0-D3(BJ) zero-point energy": 2.6, "heating to 298 K": -4.0}, "PBE0-D3(BJ)_entropy_at_298_K_J_per_mol_K": 55, "ωB97M-V_Gibbs_energy_at_1_bar_kJ_per_mol": {"298 K": -64, "500 K": -75, "700 K": -86}, "D3(BJ)_dispersion's_part_of_PBE0's_value_kJ_per_mol": 26.6}, "barrier": {"path": "One step, in the reactant's spin, in which one molecule of the co-reactant binds to the centre, and passes a hydrogen to the leaving ligand's donor atom. No other mechanism was searched, and one may be faster. Any complex of the two reactants isn't calculated here. Where a Lewis acid meets a base such as NH3 or H2O, the barrier from their complex can be higher by 100 kJ/mol or more.", "search": "It's the lowest found in 48 tries with the learned potential OrbMol-v2, refined in PBE0-D3(BJ). It was followed downhill to both sides in PBE0-D3(BJ) too. ", "check_against_measurements": "This kind of step is unchecked, as the check had no such case. A check on 9 measured activation energies (of β-hydride elimination from alkyls of B, Al and Ga, and of the decay of SiH4, Si2H6 and GeH4) missed its marks, as only 5 gave a saddle in PBE0. With ωB97M-V added for such saddles, 9 of the same cases give one, and ωB97M-V is off by a mean of 10 kJ/mol (6.3%), and most on Si2H6, whose saddle lies under its products. Its changes between like molecules are 83% off, and too few are clear for a verdict.", "notes": ["The saddle lies below the separate reactants, which first bind to each other."], "from_the_separate_reactants_to_the_saddle_without_tunnelling": {"enthalpy_at_298_K_kJ_per_mol": {"ωB97M-V": -29.6, "PBE0-D3(BJ)": -35.4, "r²SCAN-D4": -48.6, "ωB97M(2)": -22.8}, "agreement": "The 4 values agree on its sign. They span 26 kJ/mol, or 87% of ωB97M-V's.", "its_parts_kJ_per_mol": {"ωB97M-V electronic energy": -20.3, "spin–orbit shift": 0.0, "PBE0-D3(BJ) zero-point energy": -4.3, "heating to 298 K": -4.9}, "PBE0-D3(BJ)_entropy_at_298_K_J_per_mol_K": -149, "ωB97M-V_Gibbs_energy_at_1_bar_kJ_per_mol": {"298 K": 15, "500 K": 46, "700 K": 78}, "D3(BJ)_dispersion's_part_of_PBE0's_value_kJ_per_mol": -9.6}, "saddle_in_PBE0-D3(BJ)": {"imaginary_wavenumber_cm⁻¹": 202, "breaking": [{"bond": "F–H", "length_Å": 1.083, "order": 0.45}, {"bond": "Y–C", "length_Å": 3.626, "order": 0.03}], "forming": [{"bond": "C–H", "length_Å": 1.519, "order": 0.27}, {"bond": "Y–F", "length_Å": 2.264, "order": 0.32}], "moving_hydrogen's_intrinsic_charge_e": 0.4, "centre's_intrinsic_charge_e": 1.3, "atoms_Å": "Y 0.000 0.000 0.000; C 2.138 1.050 -1.151; C 1.329 0.606 -2.219; C 0.699 1.478 -3.261; C -0.617 0.953 -3.814; C 1.284 -0.804 -2.148; C 2.066 -1.224 -1.052; C 2.596 -0.075 -0.435; H 2.359 2.081 -0.921; H 1.409 1.604 -4.085; H 0.545 2.476 -2.843; H -1.009 1.621 -4.583; H -0.496 -0.033 -4.266; H -1.372 0.874 -3.029; H 0.754 -1.456 -2.826; H 2.244 -2.246 -0.752; H 3.248 -0.060 0.426; C -0.837 -2.480 -0.167; C -1.069 -2.134 1.182; C -0.426 -2.740 2.393; C 1.090 -2.853 2.310; C -2.085 -1.152 1.190; C -2.473 -0.892 -0.136; C -1.697 -1.712 -0.980; H -0.133 -3.219 -0.519; H -0.705 -2.151 3.271; H -0.847 -3.737 2.560; H 1.501 -3.315 3.208; H 1.396 -3.458 1.455; H 1.562 -1.872 2.202; H -2.491 -0.687 2.075; H -3.219 -0.178 -0.452; H -1.764 -1.761 -2.057; C -0.707 3.091 1.759; C 0.711 3.075 1.561; C 1.535 4.186 0.998; C 0.966 4.800 -0.275; C 1.175 1.835 1.981; C 0.073 1.074 2.481; C -1.073 1.863 2.375; H -1.336 3.971 1.707; H 1.642 4.974 1.752; H 2.548 3.816 0.811; H -0.026 5.221 -0.100; H 0.868 4.053 -1.064; H 1.607 5.604 -0.644; H 2.211 1.526 1.977; H 0.133 0.112 2.976; H -2.073 1.587 2.674; F -1.054 1.931 -0.535; H -0.967 2.493 0.387"}}, "rates": {"method": "Transition-state theory for this one path, with no tunnelling or recrossing, for a free precursor molecule in 100 Pa of the co-reactant. It's capped where the step or its reverse would outrun the collisions of hard spheres 5 Å across. Where the two bind by over about 90 kJ/mol, most of the precursor can be held as their complex, and reacts more slowly than this. It's the forward rate alone, in the high-pressure limit, so a small molecule at a reactor's pressure can be far slower, and a surface far faster. The rates aren't checked against measurements, and an error of 10 kJ/mol changes one 8-fold at 300 °C. The methods share their entropies, whose error can be tenfold too, and isn't in the spread.", "200 °C": {"log10_of_the_rate_per_s": {"ωB97M-V": 5.3, "PBE0-D3(BJ)": 6.0, "r²SCAN-D4": 6.9, "ωB97M(2)": 4.6}, "spread_across_methods_in_powers_of_ten": 2.4, "at the cap that the reactants' meeting sets": ["r²SCAN-D4"], "in_ωB97M-V": {"set_by": "the saddle", "ΔH_kJ_per_mol": -30, "log10_of_the_prefactor_of_exp(−ΔH/RT)_per_s": 2.0}}, "300 °C": {"log10_of_the_rate_per_s": {"ωB97M-V": 4.8, "PBE0-D3(BJ)": 5.3, "r²SCAN-D4": 6.5, "ωB97M(2)": 4.2}, "spread_across_methods_in_powers_of_ten": 2.4, "in_ωB97M-V": {"set_by": "the saddle", "ΔH_kJ_per_mol": -30, "log10_of_the_prefactor_of_exp(−ΔH/RT)_per_s": 2.0}}, "400 °C": {"log10_of_the_rate_per_s": {"ωB97M-V": 4.4, "PBE0-D3(BJ)": 4.9, "r²SCAN-D4": 5.9, "ωB97M(2)": 3.9}, "spread_across_methods_in_powers_of_ten": 2.0, "in_ωB97M-V": {"set_by": "the saddle", "ΔH_kJ_per_mol": -30, "log10_of_the_prefactor_of_exp(−ΔH/RT)_per_s": 2.1}}}, "species": [{"species": "Y(EtCp)3", "name": "tris(ethylcyclopentadienyl)yttrium", "formula": "C21H27Y", "spin": "singlet", "starts_relaxed": {"by the learned potential": 52, "by DFT, until clearly higher": 2}, "in_PBE0-D3(BJ)": {"bonds_to_the_centre": [{"ligand": "EtCp", "count": 3, "binds": "by 5 of its 5 possible donor atoms", "distances_Å": {"Y–C": [2.646, 2.65, 2.668, 2.693, 2.713]}, "sum_of_those_bonds'_orders": 0.98, "ligand's_intrinsic_charge_e": -0.42}], "angles_degrees": {"EtCp–Y–EtCp": [120]}, "centre's_charge_e": {"intrinsic": 1.24, "Bader": 1.94}, "dipole_moment_D": 0.98, "highest_filled_level_eV": -5.44, "orbital_gap_eV": 4.29, "zero_point_energy_kJ_per_mol": 1104.5, "entropy_at_298_K_J_per_mol_K": 660, "strongest_harmonic_infrared_bands_[cm⁻¹,km/mol]": [[786, 231], [790, 169], [863, 114], [3046, 94], [3127, 129]], "atoms_Å": "Y 0.000 0.000 0.000; C 1.464 -0.799 -2.139; C 2.374 -0.684 -1.071; C 3.215 -1.782 -0.498; C 4.399 -2.132 -1.393; C 2.450 0.691 -0.736; C 1.586 1.406 -1.584; C 0.960 0.478 -2.443; H 1.186 -1.720 -2.629; H 2.609 -2.680 -0.338; H 3.586 -1.482 0.486; H 5.006 -2.927 -0.955; H 4.057 -2.465 -2.374; H 5.037 -1.259 -1.545; H 3.086 1.110 0.030; H 1.427 2.473 -1.581; H 0.248 0.712 -3.222; C -0.563 -2.542 -0.520; C -0.926 -2.388 0.840; C -0.324 -3.116 2.001; C -0.934 -4.501 2.193; C -2.050 -1.540 0.875; C -2.360 -1.147 -0.439; C -1.446 -1.783 -1.308; H 0.246 -3.158 -0.882; H 0.757 -3.216 1.862; H -0.463 -2.530 2.914; H -0.485 -5.016 3.045; H -2.009 -4.428 2.365; H -0.783 -5.116 1.304; H -2.567 -1.228 1.770; H -3.175 -0.501 -0.735; H -1.429 -1.699 -2.384; C 0.564 2.352 1.233; C 0.675 1.366 2.229; C 1.916 1.020 2.991; C 2.120 -0.473 3.201; C -0.624 0.835 2.436; C -1.516 1.492 1.570; C -0.776 2.418 0.806; H 1.383 2.940 0.849; H 2.780 1.441 2.469; H 1.888 1.515 3.968; H 2.197 -1.001 2.246; H 1.290 -0.914 3.754; H 3.036 -0.675 3.759; H -0.888 0.077 3.158; H -2.579 1.316 1.498; H -1.173 3.088 0.057"}}, {"species": "HF", "name": "hydrogen fluoride", "formula": "HF", "smiles": "F", "spin": "singlet"}, {"species": "Y(EtCp)2F", "name": "bis(ethylcyclopentadienyl)fluoroyttrium", "formula": "C14H18FY", "spin": "singlet", "starts_relaxed": {"by the learned potential": 48, "by DFT, until clearly higher": 3}, "in_PBE0-D3(BJ)": {"bonds_to_the_centre": [{"ligand": "EtCp", "count": 2, "binds": "by 5 of its 5 possible donor atoms", "distances_Å": {"Y–C": [2.624, 2.625, 2.626, 2.631, 2.639]}, "sum_of_those_bonds'_orders": 1.0, "ligand's_intrinsic_charge_e": -0.39}, {"ligand": "F", "count": 1, "distances_Å": {"Y–F": 2.023}, "bond_order": 0.72, "relaxed_force_constant_N_per_m": 250, "ligand's_intrinsic_charge_e": -0.57}], "angles_degrees": {"EtCp–Y–EtCp": [133], "EtCp–Y–F": [114]}, "centre's_charge_e": {"intrinsic": 1.35, "Bader": 2.05}, "dipole_moment_D": 1.48, "highest_filled_level_eV": -6.39, "orbital_gap_eV": 5.62, "zero_point_energy_kJ_per_mol": 739.6, "entropy_at_298_K_J_per_mol_K": 550, "strongest_harmonic_infrared_bands_[cm⁻¹,km/mol]": [[527, 98], [775, 48], [794, 220], [3058, 68], [3111, 119]], "atoms_Å": "Y 0.000 0.000 0.000; C -1.596 1.690 1.218; C -0.403 1.676 1.980; C -0.226 1.043 3.327; C 0.024 -0.460 3.225; C 0.608 2.261 1.191; C 0.046 2.630 -0.050; C -1.321 2.284 -0.030; H -2.559 1.328 1.550; H 0.613 1.515 3.843; H -1.113 1.226 3.938; H 0.945 -0.671 2.670; H -0.815 -0.964 2.729; H 0.131 -0.928 4.205; H 1.643 2.374 1.479; H 0.566 3.125 -0.858; H -2.036 2.464 -0.819; C -1.864 -0.771 -1.681; C -0.671 -1.393 -2.122; C 0.116 -1.023 -3.341; C 1.020 0.183 -3.096; C -0.307 -2.343 -1.146; C -1.264 -2.306 -0.109; C -2.233 -1.338 -0.444; H -2.411 -0.008 -2.217; H 0.725 -1.875 -3.652; H -0.566 -0.808 -4.168; H 1.577 0.469 -3.990; H 0.431 1.060 -2.801; H 1.760 -0.029 -2.316; H 0.574 -2.968 -1.176; H -1.271 -2.936 0.769; H -3.114 -1.091 0.130; F 1.942 -0.509 0.250"}}, {"species": "EtCpH", "name": "1-ethylcyclopentadiene", "formula": "C7H10", "smiles": "CCC1=CC=CC1", "spin": "singlet"}], "run_times": ["search over shapes, conformers and spins, with the learned potential OrbMol-v2, 4 runs (2 to 49 atoms): 10 to 642 s each on 4 vCPUs (AMD EPYC).", "PBE0-D3(BJ) relaxations and vibrations, in the DFT code (49 atoms): 540 s on 32 vCPUs (AMD EPYC).", "single points in four functionals, with PBE0's charges and bond orders, in the DFT code, 2 runs (49 to 51 atoms): 362 to 410 s each on 32 vCPUs (AMD EPYC).", "PBE0-D3(BJ) relaxations and vibrations, in the DFT code (2 atoms): 4 s on 4 vCPUs (AMD EPYC).", "single points in four functionals, with PBE0's charges and bond orders, in the DFT code (2 atoms): 9 s on 4 vCPUs (AMD EPYC).", "PBE0-D3(BJ) relaxations and vibrations, in the DFT code (34 atoms): 654 s on 16 vCPUs (AMD EPYC).", "single points in four functionals, with PBE0's charges and bond orders, in the DFT code (34 atoms): 343 s on 16 vCPUs (AMD EPYC).", "PBE0-D3(BJ) relaxations and vibrations, in the DFT code (17 atoms): 26 s on 8 vCPUs (AMD EPYC).", "single points in four functionals, with PBE0's charges and bond orders, in the DFT code (17 atoms): 40 s on 8 vCPUs (AMD EPYC).", "PBE0 single points without and with spin–orbit coupling, in the DFT code, 3 runs (34 to 51 atoms): 38 to 85 s each on 16 vCPUs (AMD EPYC).", "PBE0 single points without and with spin–orbit coupling, in the DFT code, 2 runs (2 to 17 atoms): 3 to 6 s each on 4 vCPUs (AMD EPYC).", "search for the saddle point, with the learned potential OrbMol-v2 (51 atoms): 4,591 s on 4 vCPUs (AMD EPYC).", "PBE0-D3(BJ) saddle search and vibrations, in the DFT code (51 atoms): 2,037 s on 32 vCPUs (Intel Xeon)."]}